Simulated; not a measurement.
{"property": "hyperfine couplings of a paramagnetic defect, as ESR and ENDOR would see them", "host": "crystalline InGaZnO₄, with Ga and Zn ordered in rows", "formula": "InGaZnO4", "defect": "W on a site of In next to a vacancy of In", "symbol": "W_In–v_In", "charge": 1, "spin_S": "1/2", "lies_on": "site 1 of In's 2 kinds (6 O at a mean 2.19 Å in the crystal) and site 2 of In's 2 kinds (6 O at a mean 2.19 Å in the crystal)", "method": "Every coupling is calculated by DFT, and not measured, in the plane-wave PAW program VASP 6.6.1 (a patched build), with the tensors as in Szász, Hornos, Marsman and Gali (Phys. Rev. B 88, 075202). Each is under its method's name: the screened hybrid HSE06; DD-PBE0, an unscreened hybrid with a share of 1/ε∞ = 0.247 of exact exchange (with ε∞ from r²SCAN in our DFT code); the meta-GGA r²SCAN; or the GGA PBEsol. With less exact exchange a trapped carrier tends to spread further. The cell has 168 sites, on r²SCAN's lattice from our DFT code, with the Γ point alone, a cutoff of 405 eV and the PAW files Ga_d_GW, In_d, O, W_sv_GW and Zn_GW. The starting structure and the spin came from an earlier search over sites, shapes and spins, in r²SCAN and HSE06 in our DFT code. HSE06 relaxed it at that spin, aiming at forces under 0.05 eV/Å. Each method was then made self-consistent at that one structure and spin, from HSE06's orbitals. The contact term includes VASP's perturbative term for the core's polarisation at O, which VASP finds with a GGA's potential in every method. It leaves out the frozen core's polarisation at Ga, In, W and Zn. The calculation is scalar-relativistic, with no spin–orbit coupling, and so has no g shift and no orbital term. It has no vibrations either. Nuclear spins, moments and abundances are from EasySpin's table, after Stone (IAEA INDC(NDS)-0658 and 0650). For Zn the quadrupole moment is from Stone's later table (INDC(NDS)-0833).", "lab_check": "For nuclei other than transition-metal guests' own, the method passed its check against 73 measured couplings of 45 centres: HSE06's median error in a coupling's size was 7%, with 65 within 30%. DD-PBE0's was 7%, r²SCAN's 10% and PBEsol's 19%. HSE06's median error in 16 measured quadrupole couplings' sizes was 8%, and 58 of 71 centres had the point group of their source's model. Signs weren't checked, and many of the measured values were read from abstracts or from others' tables. Another 8 measured centres have no finished calculation.", "known_error": "In tests in HSE06 on a few centres, the largest coupling of the atom with the most spin changed by up to 7% in a cell twice as large (5 centres, in SiC, AlN, Si₃N₄ and HfO₂), by up to 3% with a higher cutoff and finer grids (9 centres), and by under 1% when relaxed further (10). In the first two of those tests, weaker couplings changed by up to 11% and 6%. All of those were at the Γ point. For five more centres in smaller cells of InGaZnO₄, In₂O₃ and ZnO, three of them at a mean-value point, the higher cutoff and finer grids changed none by over 4%. In narrower gaps the spin reaches further, and the errors are larger: for Se⁺ in Si, in PBEsol, 512 sites on a mesh changed the nearest Si's coupling by about 20%, and a weaker one by over a factor of two. Each PAW file was tested on a few small radicals or free ions, against all-electron X2C in PySCF in the same functional, with the coupling's operator by our own code. Each isotope below has VASP's error in a for the worst test with s-like spin, and for the worst with pure p or d spin, whose a comes from polarisation alone, where there was such a test. Those errors are percentages of the all-electron HSE06 value, and a positive one lies on the side away from zero. With p or d spin, much of r²SCAN's and PBEsol's difference from HSE06 in a is this error in the core's treatment, so b and the atoms' spins compare the functionals more fairly. The field gradients weren't tested in that way. Quadrupole couplings of B, Zn, Ga, Ge and In may be somewhat off. Searching 61 defects again, with three times the random moves, found a lower state at 7 of their 183 stable charges (4%).", "definitions": "Couplings are for H = S·A·I, with the state's whole spin S, and include the sign of the isotope's magnetic moment. The isotropic part a is the contact term. The axial part b is half of the dipolar principal value of largest size, so an axial tensor has a + 2b along its axis and a − b across it. At g = 2, 28.0 MHz splits a line by 1 mT. Vzz is the electric field gradient's principal value of largest size, and η is |Vxx − Vyy|/|Vzz|. In the methods other than HSE06, b and Vzz are from the principal values whose axes lie nearest to HSE06's. An atom's spin is the net spin, in electrons, of all the space that is nearer to it than to any other atom, so a vacancy's is shared among its neighbours. The parts by angular momentum are those within its PAW sphere, which misses much of a diffuse orbital and can take in some of a neighbour's. Places are in Å from the defect's middle. They and the axes are in the Cartesian frame of the primitive cell below. A small v is a vacancy.", "notes": ["No a is given in r²SCAN for W. In the other methods it may be well off too, through the PAW file. "], "structure_in_HSE06": {"in_words": "One W lies on a 6-fold site of In, with 6 O at 1.80 to 2.17 Å. A 6-fold site of In is empty, 3.20 Å from the W.", "atoms_as_element_x_y_z_spin": ["W -1.60 0.00 0.02 0.00", "O -0.46 0.80 1.16 0.00", "O -0.46 -0.86 -1.08 0.00", "O -1.81 -1.64 0.99 0.00", "O -1.70 1.64 -1.02 0.00", "O -3.24 0.81 0.92 0.00", "O -3.24 -0.87 -1.11 0.00", "O 1.60 2.06 -1.16 0.01", "O 1.53 -2.08 1.11 0.00", "O 3.41 1.04 1.12 0.93", "O 3.45 -1.02 -1.22 0.01"]}, "spin_on_all_atoms_by_element": {"HSE06": {"Ga": 0.0, "In": -0.01, "O": 1.0, "W": 0.0, "Zn": 0.01}, "DD-PBE0": {"Ga": 0.0, "In": -0.01, "O": 1.0, "W": 0.0, "Zn": 0.01}, "r²SCAN": {"Ga": 0.0, "In": -0.01, "O": 0.99, "W": 0.0, "Zn": 0.03}, "PBEsol": {"Ga": 0.0, "In": -0.01, "O": 0.95, "W": 0.0, "Zn": 0.06}}, "isotopes": {"¹⁸³W": {"I": "1/2", "γ/2π_MHz/T": 1.796, "natural_abundance_percent": 14.31, "tests_on_radicals": {"with pure d spin": {"all_electron_a_in_HSE06_MHz": -355, "VASP's_error_percent": {"HSE06": 28, "r²SCAN": 46, "PBEsol": 16}}}}, "¹⁷O": {"I": "5/2", "γ/2π_MHz/T": -5.774, "Q_barn": -0.0256, "natural_abundance_percent": 0.038, "tests_on_radicals": {"with s-like spin": {"all_electron_a_in_HSE06_MHz": -275, "VASP's_error_percent": {"HSE06": 3, "r²SCAN": 15, "PBEsol": 6}}, "with pure p spin": {"all_electron_a_in_HSE06_MHz": -58.8, "VASP's_error_percent": {"HSE06": 5, "r²SCAN": 69, "PBEsol": 19}}, "VASP's_error_in_b_in_HSE06_percent": 2}}, "¹¹⁵In": {"I": "9/2", "γ/2π_MHz/T": 9.386, "Q_barn": 0.77, "natural_abundance_percent": 95.71, "tests_on_radicals": {"with s-like spin": {"all_electron_a_in_HSE06_MHz": 3007, "VASP's_error_percent": {"HSE06": -3, "r²SCAN": 0, "PBEsol": 1}}, "with pure p spin": {"all_electron_a_in_HSE06_MHz": -489, "VASP's_error_percent": {"HSE06": -3, "r²SCAN": 2, "PBEsol": -2}}, "VASP's_error_in_b_in_HSE06_percent": 0}}, "⁶⁷Zn": {"I": "5/2", "γ/2π_MHz/T": 2.669, "Q_barn": 0.122, "natural_abundance_percent": 4.1, "tests_on_radicals": {"with s-like spin": {"all_electron_a_in_HSE06_MHz": 577, "VASP's_error_percent": {"HSE06": -2, "r²SCAN": -1, "PBEsol": 0}}, "VASP's_error_in_b_in_HSE06_percent": 3}}, "⁶⁹Ga": {"I": "3/2", "γ/2π_MHz/T": 10.248, "Q_barn": 0.171, "natural_abundance_percent": 60.108, "tests_on_radicals": {"with s-like spin": {"all_electron_a_in_HSE06_MHz": 1783, "VASP's_error_percent": {"HSE06": -1, "r²SCAN": -3, "PBEsol": 0}}, "with pure p spin": {"all_electron_a_in_HSE06_MHz": -310, "VASP's_error_percent": {"HSE06": 22, "r²SCAN": 31, "PBEsol": 5}}, "VASP's_error_in_b_in_HSE06_percent": -2}}}, "about_the_shells": "No symmetry was imposed on the runs. The approximate point group has those of the crystal's operations that keep the nearby atoms within 0.07 Å (0.2 Å in a flexible network, if its bonds match), and the main spins and their couplings within 15%, in HSE06 or on a mesh if one was run. Spins and tensors are averaged over it, since the supercell and its k-point often have less symmetry than the defect. Where they split like nuclei by more than that, the group found is too low. A shell is the nuclei of one element that lie about as far from the defect's middle and whose principal values match within about 5% of the largest, by symmetry or by chance. Its values are their mean, and its place, neighbours and axis are those of one of them. Only the defect's own atoms, those with the most spin and the most strongly coupled are given, and none that lies nearly as close to the defect's image in the next cell. The values are for one frozen structure, whose spin can be gathered on fewer atoms than ESR finds. A real centre that hops or tunnels between like distortions shows their average, and one on another of the host's sites may differ.", "approximate_point_group": "C1", "shells": [{"nucleus": "¹⁸³W", "count": 1, "role": "the defect's own", "place_Å": "-1.60 0.00 0.02", "from_the_nearest_atom_with_the_most_spin_Å": 5.23, "neighbours": "6 O at 1.80 to 2.17 Å", "spin_on_each_atom": {"HSE06": 0.0, "DD-PBE0": 0.0, "r²SCAN": 0.0, "PBEsol": 0.0}, "isotropic_a_MHz": {"HSE06": -0.03, "DD-PBE0": -0.03, "PBEsol": -0.03}, "axial_b_MHz": {"HSE06": 0.03, "DD-PBE0": 0.03, "r²SCAN": 0.02, "PBEsol": 0.02}, "principal_values_in_HSE06_MHz": [-0.06, -0.05, 0.02]}, {"nucleus": "¹⁷O", "count": 1, "role": "the one with the most spin in HSE06", "place_Å": "3.41 1.04 1.12", "neighbours": "1 Zn at 2.02 Å and 2 In at 2.22 to 2.23 Å", "spin_on_each_atom": {"HSE06": 0.929, "DD-PBE0": 0.93, "r²SCAN": 0.809, "PBEsol": 0.592}, "spin_in_its_sphere_in_HSE06": {"s": 0.013, "p": 0.726}, "isotropic_a_MHz": {"HSE06": -50.4, "DD-PBE0": -50.3, "r²SCAN": -95.8, "PBEsol": -21.1}, "core's_part_of_a_in_HSE06_MHz": 115, "axial_b_MHz": {"HSE06": -133, "DD-PBE0": -133, "r²SCAN": -118, "PBEsol": -84.5}, "principal_values_in_HSE06_MHz": [-317, 83.3, 82.3], "axis_of_b_in_HSE06": "0.80 0.46 0.38", "quadrupole_coupling_eQVzz/h_MHz": {"HSE06": -14.6, "DD-PBE0": -14.7, "r²SCAN": -12.5, "PBEsol": -8.27}, "η_in_HSE06": 0.02}, {"nucleus": "¹¹⁵In", "count": 1, "place_Å": "3.23 2.89 -0.09", "from_the_nearest_atom_with_the_most_spin_Å": 2.22, "neighbours": "6 O at 2.12 to 2.25 Å", "spin_on_each_atom": {"HSE06": -0.005, "DD-PBE0": -0.005, "r²SCAN": -0.006, "PBEsol": -0.004}, "spin_in_its_sphere_in_HSE06": {"s": -0.004, "p": -0.005}, "isotropic_a_MHz": {"HSE06": -84.4, "DD-PBE0": -82.9, "r²SCAN": -85.5, "PBEsol": -87.6}, "axial_b_MHz": {"HSE06": -2.21, "DD-PBE0": -2.19, "r²SCAN": -2.53, "PBEsol": -1.82}, "principal_values_in_HSE06_MHz": [-88.9, -82.7, -81.7], "axis_of_b_in_HSE06": "0.01 0.79 -0.62", "quadrupole_coupling_eQVzz/h_MHz": {"HSE06": 161, "DD-PBE0": 161, "r²SCAN": 149, "PBEsol": 148}, "η_in_HSE06": 0.51}, {"nucleus": "¹¹⁵In", "count": 1, "place_Å": "4.92 -0.03 -0.12", "from_the_nearest_atom_with_the_most_spin_Å": 2.23, "neighbours": "6 O at 2.09 to 2.28 Å", "spin_on_each_atom": {"HSE06": -0.005, "DD-PBE0": -0.005, "r²SCAN": -0.006, "PBEsol": -0.005}, "spin_in_its_sphere_in_HSE06": {"s": -0.003, "p": -0.005}, "isotropic_a_MHz": {"HSE06": -74.0, "DD-PBE0": -72.5, "r²SCAN": -78.0, "PBEsol": -86.4}, "axial_b_MHz": {"HSE06": -2.12, "DD-PBE0": -2.1, "r²SCAN": -2.41, "PBEsol": -1.65}, "principal_values_in_HSE06_MHz": [-78.2, -72.3, -71.4], "axis_of_b_in_HSE06": "0.66 -0.41 -0.63", "quadrupole_coupling_eQVzz/h_MHz": {"HSE06": 162, "DD-PBE0": 162, "r²SCAN": 146, "PBEsol": 138}, "η_in_HSE06": 0.58}, {"nucleus": "⁶⁷Zn", "count": 1, "place_Å": "3.21 0.95 3.13", "from_the_nearest_atom_with_the_most_spin_Å": 2.02, "neighbours": "5 O at 1.97 to 2.20 Å", "spin_on_each_atom": {"HSE06": 0.006, "DD-PBE0": 0.007, "r²SCAN": 0.024, "PBEsol": 0.045}, "spin_in_its_sphere_in_HSE06": {"s": -0.004, "p": -0.004, "d": 0.014}, "isotropic_a_MHz": {"HSE06": -17.8, "DD-PBE0": -17.7, "r²SCAN": -26.8, "PBEsol": -24.7}, "axial_b_MHz": {"HSE06": 1.95, "DD-PBE0": 1.95, "r²SCAN": 4.03, "PBEsol": 6.19}, "principal_values_in_HSE06_MHz": [-20.0, -19.5, -13.9], "axis_of_b_in_HSE06": "-0.47 -0.28 0.84", "quadrupole_coupling_eQVzz/h_MHz": {"HSE06": -5.28, "DD-PBE0": -5.28, "r²SCAN": -8.02, "PBEsol": -9.78}, "η_in_HSE06": 0.8}, {"nucleus": "¹¹⁵In", "count": 1, "place_Å": "4.94 5.74 0.04", "from_the_nearest_atom_with_the_most_spin_Å": 5.06, "neighbours": "6 O at 2.14 to 2.22 Å", "spin_on_each_atom": {"HSE06": 0.0, "DD-PBE0": 0.0, "r²SCAN": 0.0, "PBEsol": 0.0}, "isotropic_a_MHz": {"HSE06": -5.49, "DD-PBE0": -5.34, "r²SCAN": -6.2, "PBEsol": -5.2}, "axial_b_MHz": {"HSE06": 0.28, "DD-PBE0": 0.28, "r²SCAN": 0.3, "PBEsol": 0.27}, "principal_values_in_HSE06_MHz": [-5.85, -5.67, -4.94], "axis_of_b_in_HSE06": "-0.01 0.81 -0.58", "quadrupole_coupling_eQVzz/h_MHz": {"HSE06": 157, "DD-PBE0": 156, "r²SCAN": 148, "PBEsol": 149}, "η_in_HSE06": 0.94}, {"nucleus": "¹¹⁵In", "count": 1, "place_Å": "0.01 2.87 -0.10", "from_the_nearest_atom_with_the_most_spin_Å": 4.05, "neighbours": "6 O at 2.07 to 2.47 Å", "spin_on_each_atom": {"HSE06": 0.0, "DD-PBE0": 0.0, "r²SCAN": 0.0, "PBEsol": 0.0}, "isotropic_a_MHz": {"HSE06": -4.03, "DD-PBE0": -3.92, "r²SCAN": -9.77, "PBEsol": -13.3}, "axial_b_MHz": {"HSE06": 0.22, "DD-PBE0": 0.22, "r²SCAN": 0.17, "PBEsol": 0.04}, "principal_values_in_HSE06_MHz": [-4.31, -4.2, -3.59], "axis_of_b_in_HSE06": "0.86 -0.39 0.33", "quadrupole_coupling_eQVzz/h_MHz": {"HSE06": -248, "DD-PBE0": -248, "r²SCAN": -233, "PBEsol": -229}, "η_in_HSE06": 0.79}, {"nucleus": "⁶⁹Ga", "count": 1, "place_Å": "4.96 0.04 5.53", "from_the_nearest_atom_with_the_most_spin_Å": 4.78, "neighbours": "5 O at 1.87 to 2.16 Å", "spin_on_each_atom": {"HSE06": 0.0, "DD-PBE0": 0.0, "r²SCAN": 0.0, "PBEsol": -0.001}, "isotropic_a_MHz": {"HSE06": -3.31, "DD-PBE0": -3.25, "r²SCAN": -8.29, "PBEsol": -11.1}, "axial_b_MHz": {"HSE06": 0.22, "DD-PBE0": 0.22, "r²SCAN": 0.32, "PBEsol": 0.44}, "principal_values_in_HSE06_MHz": [-3.55, -3.49, -2.87], "axis_of_b_in_HSE06": "0.27 -0.21 0.94", "quadrupole_coupling_eQVzz/h_MHz": {"HSE06": 7.79, "DD-PBE0": 7.81, "r²SCAN": 7.44, "PBEsol": 6.84}, "η_in_HSE06": 0.8}], "agreement_between_methods": {"about": "Each is against HSE06. The overlap is 1 − Σ|s − s′|/Σ(|s| + |s′|) over all atoms, and is 1 where their spins are the same. The counts and the mean are over the shells above that have a principal value of 5 MHz or more in HSE06, and the mean is of the changes' sizes, in the principal value whose axis lies nearest to that of HSE06's largest. DD-PBE0 has nearly HSE06's share of exact exchange in this host, so their agreement is little test.", "DD-PBE0": {"overlap_of_the_atoms'_spins": 1.0, "shells_with_the_same_sign_of_a": "5 of 5", "same_strongest_shell": true, "mean_change_in_the_largest_principal_value_percent": 1}, "r²SCAN": {"overlap_of_the_atoms'_spins": 0.87, "shells_with_the_same_sign_of_a": "5 of 5", "same_strongest_shell": true, "mean_change_in_the_largest_principal_value_percent": 18}, "PBEsol": {"overlap_of_the_atoms'_spins": 0.66, "shells_with_the_same_sign_of_a": "5 of 5", "same_strongest_shell": true, "mean_change_in_the_largest_principal_value_percent": 26}}, "host_crystal": {"space_group": "P2/m", "primitive_cell_Å": ["6.6346 0.0248 0.0275", "-1.6479 2.8543 0.0000", "1.6985 0.9806 8.6074"], "supercell_matrix": [[-2, -3, 1], [0, 3, -1], [-1, -3, -1]], "nearest_image_Å": 13.2}, "run_times": ["a rough start in PBEsol or PBEsol+U, an HSE06 relaxation, and the couplings in HSE06 and then in the three other methods, in VASP (167 atoms): 8,080 s on 32 vCPUs (AMD EPYC)."]}